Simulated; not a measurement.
{"formula": "IrO3", "space_group": "R-3c", "property": "surface energy and work function", "of": {"face": "(1 0 -1 1)", "termination": "half a plane of O, with O at 0.62 Å and Ir at 0.99 Å beneath it as cut"}, "method": {"name": "r²SCAN on a slab", "program": "dft", "known_error": "In our r²SCAN tests, work functions were 0.2 eV too low on average and up to 0.7 (37 faces of 16 crystals), and five elements' mean surface energies within 21% of measurement; compounds' are untested."}, "notes": ["The surface stress is rough: in our test on one face of a metal, it went from 0.8 to 1.9 N/m with the mesh and the thickness.", "The cut leaves half of one plane on each side, and a face that ends in a whole plane can have very different values.", "The cut breaks 14.0 Ir–O (1.90 Å) bonds per nm², for the two new faces together.", "The slab is bare and stoichiometric. A learned potential (PET-OMat) chose its cut and starting positions, from which r²SCAN relaxed it. A reconstruction may have been missed, and no other thickness was tried.", "The values leave out spin–orbit coupling."], "caution": "Some of these results are doubtful; see the notes after them.", "structure": {"cell": {"a": 4.809, "c": 12.752}, "sites": [["Ir", "6b", 0, 0, 0], ["O", "18e", 0.3435, 0, 0.25]], "relaxed_in": "r²SCAN", "starting_structure": "a calculated one from the Open Quantum Materials Database", "slab": {"atoms": 48, "thickness_A": 11.9, "surface_cell": {"a": 4.81, "b": 8.94, "gamma": 90.0}}}, "values": {"surface_energy_J_per_m2": 1.19, "work_function_eV": 6.79, "tensile_surface_stress_averaged_over_directions_N_per_m": -0.9, "outer_atoms_move_out_from_slab_middle_A": {"O": 0.65}}, "ground_state": {"method": "r²SCAN", "program": "dft", "energy_above_hull_meV_per_atom": 110, "magnetic_order": "none"}, "notes_on_the_results": {"notes": ["Relaxing moves O atoms by up to 1.7 Å, so the values are of a face that has rearranged, and may no longer end as it was cut.", "Another cut of this face gives 1.2 J/m², as the mean of its two sides."]}, "run_times": {"this_property": ["The learned potential PET-OMat, first guess at the structure, which DFT may not use (8 atoms): 13 s on 4 vCPUs (Intel Xeon).", "The learned potential PET-OMat, screening and relaxations of candidate slabs, 3 runs (at most 112 atoms): from 90 s (1 face) to 13 min (13 faces) on 16 vCPUs (AMD EPYC), summing to 16 min.", "r²SCAN relaxation in a fixed cell, 2 runs (cell with vacuum): 4 s (40 atoms, 48 k-points, 6 steps) and 6 s (48 atoms, 40 k-points, 8 steps) on one H100 GPU.", "r²SCAN single point, 2 runs: 81 s (16 atoms, 1,428 k-points) and 2.7 min (40 atoms, 88 k-points, cell with vacuum) on 4 vCPUs.", "r²SCAN single point (8 atoms, 2,376 k-points): 4 s on one H100 GPU.", "r²SCAN single point (48 atoms, 84 k-points, cell with vacuum): 1.8 min on 16 vCPUs (Intel Xeon).", "r²SCAN relaxation in a fixed cell, 2 runs (cell with vacuum): 32 s (24 atoms, 64 k-points, 7 steps) and 2.4 min (64 atoms, 24 k-points, 10 steps) on 16 vCPUs (AMD EPYC).", "r²SCAN single point, 3 runs: from 38 s (24 atoms, 132 k-points, cell with vacuum) to 2.0 min (64 atoms, 60 k-points, cell with vacuum) on 16 vCPUs (AMD EPYC), summing to 3.2 min.", "r²SCAN single point (8 atoms, 2,244 k-points): 70 s on 4 vCPUs (AMD EPYC).", "Together these used 6.7 vCPU-hours and 14 s of an H100.", "These runs were for 4 cuts of its faces together."]}}